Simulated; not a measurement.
{"material": "MoTe₂ on WSe₂", "family": "stacked monolayers of transition-metal dichalcogenides", "design": {"first": "WSe2", "second": "MoTe2"}, "what": "The band offsets of one monolayer on another. The barrier for an electron is the second sheet's conduction edge less the first's, and for a hole the first's valence edge less the second's. Where a sheet's two faces are of different elements, the one named last faces the other sheet. A polar sheet's free structure may be given either way up. No sheet's stability was tested. Structures are Cartesian, in Å.", "method": "Each free sheet is relaxed in r²SCAN+rVV10 within its structure type, after a rough relaxation in PBEsol. Its band edges against the vacuum are HSE06's, with r²SCAN's shift by spin–orbit coupling. A slightly strained common cell, relaxed in r²SCAN+rVV10, adds the dipole that joining makes. It stands for a twisted or incommensurate stack, on which the spacing and binding depend. The sheets' mixing of states and screening of each other are left out, as are excitons, and an alloy is one ordered cell. All is in VASP, without spin polarisation.", "check_against_measurements": {"summary": "Five measured barriers for electrons, all between dichalcogenides of Mo, W or Pt, were missed by 0.07 eV on average, and the difference between two that share a sheet by 0.13 eV, against 0.29 for predicting no change. Three are differences of excitons' energies that neglect their binding, so are probably too small (Baranowski 2017, Catanzaro 2023, Zhao 2024), one is converted from a valence offset (Li 2021, with Goryca 2019's gaps), and the only one from tunnelling spectra was missed by 0.26 eV (Zhang 2025). No polar sheet, no sheet of Zr, Hf or Pd, and no gap or binding energy was checked.", "properties": {"barrier for electrons": {"bar": "missed, with only five measured junctions and four independent changes, where it asks for six of each (their error in a change was 0.13 eV, against 0.29 for predicting none)", "least_change_taken_as_resolved": "0.3 eV"}}, "failed": {"barrier for holes": "an error in a change of 1.12 eV, against a bar of 0.35 and 1.07 for predicting no change, mostly through three doubtful measurements among nine"}}, "caution": "Some of these results are doubtful; see the notes after them.", "first": {"name": "WSe2", "formula": "WSe2", "structure_type": "trigonal prisms, like MoS₂", "edges_against_the_facing_vacuum_eV": {"r2SCAN": {"valence": -5.308, "conduction": -3.622}, "HSE06": {"valence": -5.493, "conduction": -3.472}, "HSE06_with_spin_orbit_shift": {"valence": -5.248, "conduction": -3.527}}, "edges_in_this_cell's_zone": ["K", "K"], "gap_eV": 1.72, "least_direct_gap_eV": 1.72, "vacuum_rise_from_far_to_facing_side_eV": -0.0, "before_relaxing": {"symbols": ["Se", "W", "Se"], "cell": [[3.3667, 0.0, 0.0], [-1.68335, 2.915648, 0.0], [0.0, 0.0, 17.362545]], "positions": [[-0.0, 1.943765, 7.0], [0.0, 0.0, 8.681272], [-0.0, 1.943765, 10.362545]]}, "relaxed": {"symbols": ["Se", "W", "Se"], "cell": [[3.304491, 0.0, 0.0], [-1.652245, 2.861773, 0.0], [0.0, 0.0, 17.333978]], "positions": [[-0.0, 1.907849, 7.0], [-0.0, 0.0, 8.666989], [-0.0, 1.907849, 10.333978]]}}, "second": {"name": "MoTe2", "formula": "MoTe2", "structure_type": "trigonal prisms, like MoS₂", "edges_against_the_facing_vacuum_eV": {"r2SCAN": {"valence": -5.036, "conduction": -3.867}, "HSE06": {"valence": -5.216, "conduction": -3.713}, "HSE06_with_spin_orbit_shift": {"valence": -5.084, "conduction": -3.716}}, "edges_in_this_cell's_zone": ["K", "K"], "gap_eV": 1.367, "least_direct_gap_eV": 1.367, "vacuum_rise_from_far_to_facing_side_eV": 0.0, "before_relaxing": {"symbols": ["Te", "Mo", "Te"], "cell": [[3.5894, 0.0, 0.0], [-1.7947, 3.108512, 0.0], [0.0, 0.0, 17.58497]], "positions": [[0.0, 2.072341, 7.0], [0.0, 0.0, 8.792485], [0.0, 2.072341, 10.58497]]}, "relaxed": {"symbols": ["Te", "Mo", "Te"], "cell": [[3.542262, 0.0, 0.0], [-1.771131, 3.067689, 0.0], [0.0, 0.0, 17.591053]], "positions": [[-0.0, 2.045126, 7.0], [-0.0, 0.0, 8.795526], [-0.0, 2.045126, 10.591053]]}}, "alignment": "type I, with both carriers lowest in MoTe₂", "barriers_from_first_into_second_eV": {"electron": -0.228, "hole": -0.125}, "stack": {"principal_strains": [[0.0151, 0.0151], [-0.0144, -0.0144]], "spacing_A": 3.729, "rigid_binding_meV_per_A2": 17.26, "rise_of_second_sheet_by_the_dipole_eV": -0.039, "before_relaxing": {"symbols": ["Se", "W", "Se", "Se", "W", "Se", "Se", "W", "Se", "Se", "W", "Se", "Se", "W", "Se", "Se", "W", "Se", "Se", "W", "Se", "Se", "W", "Se", "Se", "W", "Se", "Se", "W", "Se", "Se", "W", "Se", "Se", "W", "Se", "Se", "W", "Se", "Te", "Mo", "Te", "Te", "Mo", "Te", "Te", "Mo", "Te", "Te", "Mo", "Te", "Te", "Mo", "Te", "Te", "Mo", "Te", "Te", "Mo", "Te", "Te", "Mo", "Te", "Te", "Mo", "Te", "Te", "Mo", "Te", "Te", "Mo", "Te", "Te", "Mo", "Te"], "cell": [[12.093945, 0.0, 0.0], [6.046973, 10.473664, 0.0], [0.0, 0.0, 24.354031]], "positions": [[10.69849, 8.32522, 7.0], [9.303035, 9.667998, 8.666989], [10.69849, 8.32522, 10.333978], [13.954552, 7.519554, 7.0], [12.559097, 8.862331, 8.666989], [13.954552, 7.519554, 10.333978], [5.11667, 6.713887, 7.0], [15.815159, 8.056665, 8.666989], [5.11667, 6.713887, 10.333978], [8.372732, 5.908221, 7.0], [6.977276, 7.250998, 8.666989], [8.372732, 5.908221, 10.333978], [11.628794, 5.102554, 7.0], [10.233338, 6.445332, 8.666989], [11.628794, 5.102554, 10.333978], [2.790911, 4.296888, 7.0], [13.4894, 5.639665, 8.666989], [2.790911, 4.296888, 10.333978], [6.046973, 3.491221, 7.0], [4.651517, 4.833999, 8.666989], [6.046973, 3.491221, 10.333978], [9.303035, 2.685555, 7.0], [7.907579, 4.028332, 8.666989], [9.303035, 2.685555, 10.333978], [12.559097, 1.879888, 7.0], [11.163641, 3.222666, 8.666989], [12.559097, 1.879888, 10.333978], [3.721214, 1.074222, 7.0], [2.325759, 2.416999, 8.666989], [3.721214, 1.074222, 10.333978], [6.977276, 0.268556, 7.0], [5.581821, 1.611333, 8.666989], [6.977276, 0.268556, 10.333978], [16.280311, 9.936553, 7.0], [8.837883, 0.805666, 8.666989], [16.280311, 9.936553, 10.333978], [7.442428, 9.130887, 7.0], [0.0, 0.0, 8.666989], [7.442428, 9.130887, 10.333978], [14.419603, 7.152443, 17.354031], [15.427431, 8.898054, 15.558505], [14.419603, 7.152443, 13.762978], [11.396116, 5.406832, 17.354031], [12.403945, 7.152443, 15.558505], [11.396116, 5.406832, 13.762978], [11.396116, 1.915611, 17.354031], [12.403945, 3.661221, 15.558505], [11.396116, 1.915611, 13.762978], [8.37263, 7.152443, 17.354031], [9.380459, 8.898054, 15.558505], [8.37263, 7.152443, 13.762978], [8.37263, 3.661221, 17.354031], [9.380459, 5.406832, 15.558505], [8.37263, 3.661221, 13.762978], [8.37263, 0.17, 17.354031], [9.380459, 1.915611, 15.558505], [8.37263, 0.17, 13.762978], [5.349144, 5.406832, 17.354031], [6.356973, 7.152443, 15.558505], [5.349144, 5.406832, 13.762978], [5.349144, 1.915611, 17.354031], [6.356973, 3.661221, 15.558505], [5.349144, 1.915611, 13.762978], [11.396116, 8.898054, 17.354031], [6.356972, 0.17, 15.558505], [11.396116, 8.898054, 13.762978], [2.325658, 3.661221, 17.354031], [3.333486, 5.406832, 15.558505], [2.325658, 3.661221, 13.762978], [2.325657, 0.17, 17.354031], [3.333486, 1.915611, 15.558505], [2.325657, 0.17, 13.762978], [5.349144, 8.898054, 17.354031], [0.31, 0.17, 15.558505], [5.349144, 8.898054, 13.762978]]}, "relaxed": {"symbols": ["Se", "W", "Se", "Se", "W", "Se", "Se", "W", "Se", "Se", "W", "Se", "Se", "W", "Se", "Se", "W", "Se", "Se", "W", "Se", "Se", "W", "Se", "Se", "W", "Se", "Se", "W", "Se", "Se", "W", "Se", "Se", "W", "Se", "Se", "W", "Se", "Te", "Mo", "Te", "Te", "Mo", "Te", "Te", "Mo", "Te", "Te", "Mo", "Te", "Te", "Mo", "Te", "Te", "Mo", "Te", "Te", "Mo", "Te", "Te", "Mo", "Te", "Te", "Mo", "Te", "Te", "Mo", "Te", "Te", "Mo", "Te", "Te", "Mo", "Te"], "cell": [[12.093945, 0.0, 0.0], [6.046973, 10.473664, 0.0], [0.0, 0.0, 24.655798]], "positions": [[10.697659, 8.325875, 7.000581], [9.301351, 9.668067, 8.650296], [10.695392, 8.323768, 10.296488], [13.955447, 7.519817, 7.000209], [12.557805, 8.863044, 8.64839], [13.952352, 7.521911, 10.293757], [5.116648, 6.71431, 7.000388], [15.815344, 8.05835, 8.649583], [5.116179, 6.715705, 10.300305], [8.37232, 5.908112, 7.000621], [6.976915, 7.251463, 8.650632], [8.372754, 5.90428, 10.299736], [11.628537, 5.101612, 7.000028], [10.232662, 6.444548, 8.648168], [11.629929, 5.099408, 10.291916], [2.791353, 4.296677, 7.000176], [13.489851, 5.639842, 8.647106], [2.793976, 4.299859, 10.296063], [6.047048, 3.491302, 7.000171], [4.65292, 4.835185, 8.649176], [6.048366, 3.491809, 10.303854], [9.303407, 2.685412, 7.000458], [7.908149, 4.027099, 8.649694], [9.304122, 2.683206, 10.301189], [12.559336, 1.879533, 7.0], [11.164801, 3.220617, 8.648824], [12.5625, 1.880075, 10.29907], [3.720979, 1.073981, 7.000561], [2.326488, 2.416631, 8.649576], [3.722274, 1.075345, 10.30195], [6.977278, 0.268978, 7.000783], [5.581305, 1.612004, 8.650002], [6.974394, 0.269583, 10.30145], [16.280501, 9.936717, 7.000258], [8.838081, 0.805491, 8.650291], [16.278603, 9.938028, 10.301493], [7.442135, 9.130867, 7.000323], [0.00011, -0.000257, 8.650796], [7.442049, 9.130037, 10.30202], [14.419519, 7.15249, 17.655798], [15.428598, 8.898476, 15.842308], [14.422299, 7.150227, 14.032406], [11.396166, 5.406842, 17.655788], [12.404583, 7.153126, 15.843788], [11.394143, 5.408942, 14.034283], [11.396022, 1.915632, 17.655591], [12.403192, 3.660778, 15.843316], [11.392193, 1.916425, 14.027626], [8.372396, 7.152569, 17.655562], [9.380868, 8.898624, 15.841957], [8.372916, 7.154864, 14.027144], [8.372449, 3.66126, 17.655532], [9.378969, 5.407613, 15.842942], [8.370056, 3.66271, 14.025456], [8.372836, 0.169981, 17.655496], [9.379899, 1.916446, 15.842397], [8.373969, 0.170893, 14.025979], [5.349156, 5.406853, 17.655498], [6.356677, 7.152289, 15.841552], [5.349295, 5.40322, 14.026487], [5.348974, 1.915584, 17.655552], [6.35663, 3.660779, 15.842561], [5.350145, 1.91519, 14.024078], [11.395975, 8.897985, 17.655633], [6.358102, 0.17064, 15.842672], [11.399928, 8.900947, 14.029486], [2.325443, 3.661081, 17.655675], [3.333747, 5.405369, 15.843167], [2.323807, 3.657811, 14.030559], [2.325692, 0.16987, 17.655407], [3.333824, 1.91443, 15.842351], [2.325718, 0.170503, 14.025942], [5.349048, 8.898039, 17.655404], [0.309803, 0.169854, 15.841183], [5.349876, 8.896728, 14.025689]]}}, "notes_on_the_results": {"warnings": ["One barrier is too near zero for this method to settle the type of alignment."]}, "run_times": ["r²SCAN+rVV10 relaxation of a free sheet in VASP, on 10×10 k-points (3 atoms): 314 s on 16 vCPUs (Intel Xeon).", "r²SCAN and HSE06 bands of a free sheet in VASP, on 18×18 k-points, 2 runs (3 atoms): 209 to 262 s each on 16 vCPUs (Intel Xeon).", "r²SCAN bands of a free sheet with spin–orbit coupling in VASP, on 36×36 k-points, 2 runs (3 atoms): 440 to 575 s each on 16 vCPUs (AMD EPYC, Intel Xeon).", "r²SCAN+rVV10 relaxation of a free sheet in VASP, on 9×9 k-points (3 atoms): 271 s on 16 vCPUs (Intel Xeon).", "r²SCAN+rVV10 search for the stack's spacing in VASP, on 2×2 k-points (75 atoms): 2,301 s on 60 vCPUs (AMD EPYC).", "r²SCAN+rVV10 relaxation of the stack in VASP, on 2×2 k-points (75 atoms): 1,346 s on 60 vCPUs (AMD EPYC).", "r²SCAN+rVV10 energy and dipole of the stack in VASP, on 2×2 k-points (75 atoms): 854 s on 60 vCPUs (AMD EPYC).", "r²SCAN+rVV10 energy and dipole of the stack's lower sheet in VASP, on 2×2 k-points (39 atoms): 430 s on 60 vCPUs (AMD EPYC).", "r²SCAN+rVV10 energy and dipole of the stack's upper sheet in VASP, on 2×2 k-points (36 atoms): 797 s on 60 vCPUs (AMD EPYC)."]}